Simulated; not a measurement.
{"formula": "LiTi2I6", "space_group": "P-1", "property": "one free layer's structure and bands, and the energy to peel it off the crystal", "method": {"name": "r²SCAN+U+rVV10 (U = 1.4 eV on Ti), with HSE06 for the gap that is marked so", "program": "dft", "known_error": "Layers with moments or a Hubbard U are all but untested against measurement, and in our tests of r²SCAN+rVV10 on others its exfoliation energies lay within the wide scatter of measurements for three crystals and 35% under the one measurement for a fourth, the gaps of 11 monolayers were on average a fifth narrower than tunnelling spectra give on a substrate (which itself narrows them), and the ionisation energies of three dichalcogenides were within 0.15 eV of the usual values on a substrate, so that with the narrow gaps their affinities came out 0.4 to 0.6 eV too large, while wide-gap BN's ionisation energy was 1.5 eV too small. Those tests were all without HSE06."}, "notes": ["The gap is called direct or indirect in the zone of the layer's magnetic cell.", "Here k is in the reciprocal vectors of the layer's cell.", "The layer's gap and levels depend on the Hubbard U, and on the program: in our tests on three such layers, two programs' gaps differed by 0.03 to 0.5 eV.", "The layer's other figures leave out spin–orbit coupling.", "The free layer keeps the order of spins that it has within the crystal, and no other was tried.", "The shortest contact between the crystal's layers is I–I.", "The layer was relaxed with about 14 Å of vacuum between its images, keeping its symmetry, and wasn't tested for distortions or unstable vibrations. Its cell is converged to about 0.3% by its stress, with any steps made between relaxations in fixed cells.", "The space group and the ground state are the bulk crystal's, as are the sizes of the errors in the later notes, though their warnings about the method hold for the layer too.", "The remaining notes are on the crystal's structure and ground state.", "In our tests on five chlorides and bromides, the gap in r²SCAN with a U was up to 1.5 eV too narrow.", "r²SCAN+U+rVV10 can choose the wrong magnetic order, or give one to a crystal that really has none.", "With a U, an order of the d orbitals can distort a crystal far more than it really does."], "caution": "Some of these results are doubtful; see the notes after them.", "values": {"exfoliation_energy_meV_per_Å2": 12.5, "exfoliation_energy_meV_per_atom": 62, "exfoliation_energy_from_a_better_stacking_meV_per_Å2": 13.0, "layer_band_gap_eV": 0.74, "layer_gap_is_direct": null, "layer_least_direct_gap_eV": 0.74, "layer_least_direct_gap_at": "k = (0.5, 0)", "layer_band_gap_hse06_eV": 1.26, "layer_band_gap_with_spin_orbit_eV": 0.74, "layer_ionisation_energy_eV": 5.39, "layer_electron_affinity_eV": 4.65, "layer_magnetic_order": "antiferromagnetic", "layer_thickness_between_outermost_nuclei_Å": 3.49, "layer_strain_when_freed_percent": 0.0, "layer_spacing_in_the_crystal_Å": 6.85, "shortest_contact_between_layers_Å": 4.18}, "structure": {"free_layer": {"layer_group_in_its_standard_setting": "p-1", "cell": {"a": 12.393, "b": 14.9, "gamma": 105.31}, "columns": ["element", "x", "y", "height_Å", "moment_within_its_sphere_μB"], "atoms": [["Li", 0.3654, 0.3654, -0.004, 0.0], ["Li", 0.8654, 0.8654, -0.004, 0.0], ["Li", 0.1346, 0.1346, 0.004, 0.0], ["Li", 0.6346, 0.6346, 0.004, 0.0], ["Ti", 0.4534, 0.1275, -0.029, -1.65], ["Ti", 0.9534, 0.6275, -0.029, 1.65], ["Ti", 0.2034, 0.8812, -0.017, 0.95], ["Ti", 0.7034, 0.3812, -0.017, -0.95], ["Ti", 0.2966, 0.6188, 0.017, 0.95], ["Ti", 0.7966, 0.1188, 0.017, -0.95], ["Ti", 0.0466, 0.3725, 0.029, -1.65], ["Ti", 0.5466, 0.8725, 0.029, 1.65], ["I", 0.2652, 0.0345, -1.745, -0.01], ["I", 0.7652, 0.5345, -1.745, 0.01], ["I", 0.179, 0.2926, -1.697, 0.01], ["I", 0.679, 0.7926, -1.697, -0.01], ["I", 0.0219, 0.7942, -1.695, -0.02], ["I", 0.5219, 0.2942, -1.695, 0.02], ["I", 0.4242, 0.5476, -1.641, -0.03], ["I", 0.9242, 0.0476, -1.641, 0.03], ["I", 0.1018, 0.5427, -1.615, -0.01], ["I", 0.6018, 0.0427, -1.615, 0.01], ["I", 0.343, 0.7895, -1.574, -0.03], ["I", 0.843, 0.2895, -1.574, 0.03], ["I", 0.157, 0.7105, 1.574, -0.03], ["I", 0.657, 0.2105, 1.574, 0.03], ["I", 0.3982, 0.9573, 1.615, -0.01], ["I", 0.8982, 0.4573, 1.615, 0.01], ["I", 0.0758, 0.9524, 1.641, -0.03], ["I", 0.5758, 0.4524, 1.641, 0.03], ["I", 0.4781, 0.7058, 1.695, -0.02], ["I", 0.9781, 0.2058, 1.695, 0.02], ["I", 0.321, 0.2074, 1.697, 0.01], ["I", 0.821, 0.7074, 1.697, -0.01], ["I", 0.2348, 0.4655, 1.745, -0.01], ["I", 0.7348, 0.9655, 1.745, 0.01]], "relaxed_in": "r²SCAN+U+rVV10 (U = 1.4 eV on Ti)"}, "bulk_crystal": {"cell": {"a": 7.275, "b": 8.338, "c": 10.876, "alpha": 100.87, "beta": 96.59, "gamma": 106.92}, "sites": [["Li", "2i", 0.0018, 0.2691, 0.0009], ["Ti", "2i", 0.0007, 0.0849, 0.3226], ["Ti", "2i", 0.0021, 0.5815, 0.3268], ["I", "2i", 0.2319, 0.1974, 0.58], ["I", "2i", 0.2364, 0.7114, 0.5859], ["I", "2i", 0.2413, 0.0398, 0.905], ["I", "2i", 0.2444, 0.8847, 0.256], ["I", "2i", 0.2471, 0.5424, 0.9156], ["I", "2i", 0.2531, 0.3716, 0.2608]], "relaxed_in": "r²SCAN+U+rVV10 (U = 1.4 eV on Ti)", "starting_structure": "a calculated one from the Alexandria database"}}, "ground_state": {"method": "r²SCAN+U+rVV10", "program": "dft", "energy_above_hull_meV_per_atom": 15, "magnetic_order": "antiferromagnetic", "kind_of_order_is_decided_in_this_method": false}, "notes_on_the_results": {"notes": ["By an estimate from runs of rigid layers, the crystal would gain 0.5 meV/Å² by sliding its layers to another stacking.", "The layer's gap comes out indirect, with its valence top at k = (0.5, 0) and its conduction bottom at k = (0, 0.5), but by under 0.1 eV, too little for the method to settle.", "In HSE06, by the DFT code, at the same positions and without spin–orbit coupling, the layer's gap is 1.26 eV. The crystal's gap in HSE06 is 1.20 eV.", "In the DFT code's r²SCAN+U+rVV10, the layer's gap is 0.74 eV with spin–orbit coupling and 0.74 eV without. The run with the coupling was started with the spins along the layer's normal.", "The cell given is the layer's magnetic one, with 2 times the area of its chemical cell.", "Its electrons with a Hubbard U keep the orbitals that they fill in the crystal.", "The remaining notes are on the crystal's structure and ground state.", "The crystal's relaxation began in space group C2/m with 9 atoms in the primitive cell, and didn't keep that symmetry.", "Against the structure on which the magnetic orders were first compared, the lowest one's relaxation shifts atoms by up to 0.15 Å."]}, "run_times": {"this_property": ["r²SCAN+U+rVV10 single point, 9 runs (36 atoms, spin-polarised): from 86 s (54 k-points) to 5.0 min (9 k-points, cell with vacuum) on 16 vCPUs (Intel Xeon), summing to 27 min.", "r²SCAN+U+rVV10 relaxation in a fixed cell, 4 runs (36 atoms, 9 k-points, spin-polarised, cell with vacuum, 5 steps): 6.1 to 7.0 min each on 16 vCPUs (Intel Xeon), summing to 26 min.", "r²SCAN+U+rVV10 single point with band energies, 5 runs (36 atoms, spin-polarised, cell with vacuum): from 2.5 min (4 k-points, bands at 14 k-points) to 30 min (9 k-points, bands at 50 k-points) on 16 vCPUs (Intel Xeon), summing to 69 min.", "HSE06 single point with band energies, 2 runs (36 atoms, spin-polarised): 3.8 min (4 k-points, bands at 4 k-points) and 5.5 min (2 k-points, bands at 3 k-points, cell with vacuum) on 32 vCPUs (Intel Xeon).", "r²SCAN+U+rVV10+SOC single point with band energies (36 atoms, 4 k-points, bands at 14 k-points, cell with vacuum): 14 min on 16 vCPUs (Intel Xeon).", "Together these used 41 vCPU-hours."]}}